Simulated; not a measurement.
{"kind": "a ferroelectric domain wall's energy and its barrier to moving", "material": "ZrO₂", "phase": "the polar orthorhombic phase (Pca2₁), with its long axis a, its polar and spacer layers of oxygen stacked along b, and its polar axis c. Its non-polar parent is taken as the cubic fluorite", "condition": "a bulk crystal strained across its polar axis, by +1.5% along a and 0% along b, with c relaxed, as in a film", "wall": "180° wall on (010), with the tetragonal pattern kept and the polar layers shifted by half a cell", "domains": "B is A under the operation (a,−b,−c) about a cation's site of the cubic fluorite. The tetragonal pattern is the oxygen columns' alternating shift along a.", "route": "As the wall moves, each oxygen stays within its own tetrahedron of cations.", "method": "Plane-wave PAW DFT at 0 K, with no applied field and no zero-point energy, in our DFT code, whose builds are named with the runs below. The main method is r²SCAN+rVV10, on whose forces the structures were relaxed. The periodic cell has 132 sites and two walls, and is 56 Å long. Its first two vectors are the single domain's, and its third was free, under that domain's own stress, so that the energies are enthalpies. The two domains were joined at a plane and relaxed, from 1 start. The learned potential PET-MAD then relaxed 15 shaken or shifted copies of one wall, and found no other low form that passed our tests. The step is a climbing elastic band of 7 images, on which one wall moves by 5.06 Å to its next like place, everywhere at once. PET-MAD relaxed 6 starting paths, and DFT 2 of them, with steps that the potential proposed. For those starts and steps, a rough term for long-range electric fields was added to the potential. All that was done again in r²SCAN and PBEsol, each from its own relaxed crystal. The values in LDA and HSE06 are single points on the main method's structures, stretched to each one's own lattice, which tend to agree better than separate relaxations would. Our DFT code's energies are on a 4×4×1 k-mesh through Γ, where the relaxations had it shifted, at a cutoff of 540 eV (510 in HSE06). Its search for lower electronic states was on for each of those points, which were closed shells, without spin. A real wall moves far more easily, by small nuclei and with the help of heat.", "numerical_checks": "In a few early wurtzites and PbTiO₃, VASP's wall energies and barriers on the same structures lay within 3% of these. In 19 walls a search three times as wide changed no energy by over 0.1%, and lowered no barrier by over 3.4 mJ/m² (7%). In short cells of 17 wurtzites and PbTiO₃ the RPA's wall energies lay 3 to 14% over r²SCAN's, and its barriers within 9%. In AgI, CuI and CuBr its energies were 25 to 290% higher, and its barriers up to 41%. In nine fluorites its energies lay within 3%, but for the Pbca wall's, which were about 10 mJ/m² (35 to 71%) lower, and its barriers were up to 54% higher. In longer cells GaN's values moved by under 1%, and the energy and barrier of PbTiO₃'s 90° wall by 1.5 and 11%.", "series": ["The 180° wall on (010), with the tetragonal pattern kept and the polar layers shifted by half a cell, moving so that each oxygen stays within its own tetrahedron of cations, in bulk ZrO₂ that is strained across its polar axis, changing the strain along a"], "lab_check": "No measured wall energy, barrier or binding energy was found for HfO₂ or ZrO₂, so these values are unchecked. Of the first twelve 180° walls calculated in Hf₀.₅Zr₀.₅O₂, the main method's lowest is the one that is locally Pbca, which is the one that has been imaged (PMC8814215). That is a weak test, since earlier calculations agree. A preprint's line scans find more La at two of HfO₂'s walls than in the domains (arXiv:2603.15041), and our mark, set beforehand, was that La paired with a vacancy binds by over 0.05 eV at more than half of the walls. It does so at four of the six that were calculated, one of them by only 0.07 eV, and the other two give no binding, since the vacancy hops. That too is weak, as it tests only a sign, and our rule for telling a hop was settled after those runs.", "wall_energy_mJ_per_m2": {"r²SCAN+rVV10": 269.7, "r²SCAN": 241.5, "PBEsol": 262.5, "LDA": 299.2, "HSE06": 232.7}, "barrier_to_one_step_mJ_per_m2": {"r²SCAN+rVV10": 58.3, "r²SCAN": 42.0, "PBEsol": 64.0, "LDA": 77.4, "HSE06": 47.0}, "agreement": "The methods agree on the sign of the wall's energy, and span 22% of the largest value. The methods agree on the sign of the barrier, and span 46% of the largest value.", "frame": "The wall lies in the xy plane, with the domain A above it and B below, and a step moves it upwards, so that B grows. From the non-polar parent, A's cations are shifted against its anions towards +x, and B's towards −x, and at a 90° wall both towards +z as well. A row is a line of atoms along x.", "in_r²SCAN+rVV10": {"single_domain": {"lattice_Å": {"a": 5.35, "b": 5.06, "c": 5.062}, "tensile_stress_GPa": {"a": 4.9, "b": 1.5, "c": 0.0}, "change_of_polarisation_as_the_wall_passes_by_Berry_phases_µC_per_cm2": 101.4}, "expansion_across_the_wall_pm": 9, "offset_of_A's_cation_lattice_from_B's_along_x_and_y_pm": [-3, 0], "rows_across_the_wall": {"columns": "element, height above the wall (Å), shift along x (Å) from the middle of its four cations in the cubic parent", "rows": ["O -8.9 0.541", "O -8.9 0.547", "O -6.3 0.004", "O -6.3 0.005", "O -3.8 0.436", "O -3.8 0.476", "O -1.3 0.022", "O -1.3 -0.057", "O 1.3 -0.021", "O 1.3 0.057", "O 3.8 -0.435", "O 3.8 -0.477", "O 6.3 -0.004", "O 6.3 -0.005", "O 8.8 -0.543", "O 8.8 -0.550"]}, "bonds_and_charges": {"about": "An ion's neighbours are the counter-ions within 1.27 times the mean of its three shortest bonds.", "in_a_domain": {"Zr": {"ions_by_number_of_neighbours": {"7": 4}, "shortest_mean_longest_bond_Å": [2.036, 2.168, 2.286], "least_and_most_Bader_charge": [2.69, 2.69]}, "O": {"least_and_most_Bader_charge": [-1.35, -1.34]}}, "within_2.9_Å_of_the_wall": {"Zr": {"ions_by_number_of_neighbours": {"7": 4, "8": 2}, "shortest_mean_longest_bond_Å": [2.034, 2.206, 2.451], "least_and_most_Bader_charge": [2.69, 2.69]}, "O": {"least_and_most_Bader_charge": [-1.36, -1.34]}}, "the_same_at_the_top_of_the_step": {"Zr": {"ions_by_number_of_neighbours": {"6": 2, "7": 4}, "shortest_mean_longest_bond_Å": [2.034, 2.174, 2.374], "least_and_most_Bader_charge": [2.69, 2.7]}, "O": {"least_and_most_Bader_charge": [-1.35, -1.33]}}}, "step": {"wall's_area_in_the_cell_Å2": 27.1, "images'_energies_meV": [0, 18, 48, 73, 91, 98, 77, 26, 0], "share_of_the_step's_dipole_by_formal_charges": [0.0, 0.13, 0.23, 0.32, 0.4, 0.5, 0.7, 0.87, 1.0], "furthest_move": "O, by 0.69 Å", "order": "The cell's 4 moving rows go partly out of step.", "field_that_would_tilt_every_image_below_the_start_to_first_order_MV_per_cm": 2.7}}, "in_r²SCAN": {"lattice_Å": {"a": 5.365, "b": 5.072, "c": 5.079}, "tensile_stress_GPa": {"a": 4.5, "b": 1.4, "c": 0.0}, "change_of_polarisation_as_the_wall_passes_by_Berry_phases_µC_per_cm2": 95.9}, "in_PBEsol": {"lattice_Å": {"a": 5.335, "b": 5.05, "c": 5.048}, "tensile_stress_GPa": {"a": 4.7, "b": 1.5, "c": 0.0}, "change_of_polarisation_as_the_wall_passes_by_Berry_phases_µC_per_cm2": 103.1}, "band_edges": {"about": "On the k-mesh, with the potentials lined up in the middles of the domains.", "r²SCAN+rVV10": {"gap_of_a_single_domain_eV": 4.379, "gap_of_the_cell_with_walls_eV": 4.364, "shifts_of_its_valence_and_conduction_edges_eV": [0.03, 0.02]}, "HSE06": {"gap_of_a_single_domain_eV": 5.499, "gap_of_the_cell_with_walls_eV": 5.481, "shifts_of_its_valence_and_conduction_edges_eV": [0.04, 0.02]}}, "structure_in_r²SCAN+rVV10": {"about": "The atoms within 5.5 Å of the plane where the domains were joined, in Å.", "cell": [[5.062, 0.0, 0.0], [0.0, 5.35, 0.0], [0.002, -0.001, 55.854]], "atoms": ["Zr 0.016 0.151 -5.166", "Zr 2.547 2.525 -5.166", "O 1.742 0.778 -4.095", "O 4.273 1.897 -4.095", "O 1.783 3.436 -3.535", "O 4.314 4.590 -3.535", "Zr 0.066 2.803 -2.487", "Zr 2.597 -0.127 -2.487", "O 1.322 1.574 -1.312", "O 3.853 1.101 -1.311", "O 1.242 4.296 -1.223", "O 3.773 3.730 -1.224", "Zr 0.002 0.060 0.008", "Zr 2.533 2.615 0.008", "O 1.214 1.100 1.327", "O 3.745 1.574 1.327", "O 1.292 3.729 1.240", "O 3.823 4.296 1.240", "Zr -0.062 2.803 2.505", "Zr 2.469 -0.128 2.504", "O 0.794 1.897 4.112", "O 3.325 0.778 4.112", "O 0.752 4.590 3.551", "O 3.283 3.435 3.551", "Zr -0.011 0.150 5.184", "Zr 2.520 2.524 5.183"]}, "run_times": ["r²SCAN+rVV10 relaxation of the unit cell in our DFT code, with starts or steps proposed by the learned potential PET-MAD, and its Berry phases, 2 runs (12 atoms): 42 to 151 s each on 8 vCPUs (AMD EPYC, Intel Xeon).", "r²SCAN+rVV10 relaxations and elastic bands of a clean wall in our DFT code, with starts or steps proposed by the learned potential PET-MAD and a rough term for long-range fields (132 atoms): 9,564 s on 16 vCPUs (Intel Xeon).", "r²SCAN+rVV10 single points in our DFT code, with a search for lower electronic states (132 atoms): 1,636 s on 16 vCPUs (Intel Xeon).", "LDA relaxation of the unit cell in our DFT code, with starts or steps proposed by the learned potential PET-MAD, and its Berry phases, 2 runs (12 atoms): 42 to 64 s each on 8 vCPUs (AMD EPYC, Intel Xeon).", "LDA single points in our DFT code, with a search for lower electronic states (132 atoms): 324 s on 16 vCPUs (Intel Xeon).", "HSE06 relaxation of the unit cell in our DFT code, with starts or steps proposed by the learned potential PET-MAD, 2 runs (12 atoms): 51 to 74 s each on 8 vCPUs (AMD EPYC, Intel Xeon).", "HSE06 single points in our DFT code, with a search for lower electronic states (132 atoms): 4,147 s on 32 vCPUs (Intel Xeon).", "r²SCAN relaxation of the unit cell in our DFT code, with starts or steps proposed by the learned potential PET-MAD, and its Berry phases, 2 runs (12 atoms): 49 to 148 s each on 8 vCPUs (AMD EPYC, Intel Xeon).", "r²SCAN relaxations and elastic bands of a clean wall in our DFT code, with starts or steps proposed by the learned potential PET-MAD and a rough term for long-range fields (132 atoms): 5,151 s on 16 vCPUs (Intel Xeon).", "r²SCAN elastic band in our DFT code, repeated with more images, with starts or steps proposed by the learned potential PET-MAD (132 atoms): 4,960 s on 16 vCPUs (Intel Xeon).", "r²SCAN single points in our DFT code, with a search for lower electronic states (132 atoms): 836 s on 16 vCPUs (Intel Xeon).", "PBEsol relaxation of the unit cell in our DFT code, with starts or steps proposed by the learned potential PET-MAD, and its Berry phases, 2 runs (12 atoms): 51 to 102 s each on 8 vCPUs (AMD EPYC, Intel Xeon).", "PBEsol relaxations and elastic bands of a clean wall in our DFT code, with starts or steps proposed by the learned potential PET-MAD and a rough term for long-range fields (132 atoms): 3,238 s on 16 vCPUs (Intel Xeon).", "PBEsol single points in our DFT code, with a search for lower electronic states (132 atoms): 305 s on 16 vCPUs (Intel Xeon)."]}